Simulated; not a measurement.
{"formula": "RbLi7Ge8", "space_group": "P6_3mc", "property": "orbital make-up of the electronic states", "method": {"name": "r²SCAN, with Löwdin's projections of the states", "program": "our DFT code", "known_error": "In our tests on 61 crystals, our DFT code and VASP agreed within 0.05 eV on a centre and 1 point on a share nine times in ten, but another choice of orbitals often changes a share by 10 to 60% of itself, and typically moves a centre by 0.1 eV, or by 0.3 for an early metal's d and 0.7 for a metal's p."}, "notes": ["Our DFT code projects the states on free atoms' orbitals, made orthogonal by Löwdin's method, and our own script averages over energy, so counts and shares are approximate.", "A shell's centre is the mean energy of the middle 80% of its filled states, over all its element's atoms, and its marks are the means around their 10% and 90% points. Its count includes its share of the bonds, so a formally empty shell has one too.", "Energies are from the valence-band top, and states are counted down to −17 eV. A shell may have gaps between its marks, so its centre is a mean and needn't be a level. Weight in a distant band can pull a mark far out, and the centre too.", "The shares of the highest filled and the lowest empty state are means over any states that are degenerate with them. Those within 0.3 eV can differ, since a flatter band nearby can outweigh that state.", "These states are calculated without spin–orbit coupling, which would split Rb 4p."], "caution": "Some of these results are doubtful; see the notes after them.", "structure": {"cell": {"a": 9.694, "c": 16.475}, "sites": [["Rb", "2b", "1/3", "2/3", 0], ["Rb", "2b", "1/3", "2/3", 0.429], ["Li", "2a", 0, 0, 0.1213], ["Li", "2a", 0, 0, 0.4372], ["Li", "6c", 0.1602, 0.8398, 0.8686], ["Li", "6c", 0.1664, 0.8336, 0.6845], ["Li", "6c", 0.4429, 0.5571, 0.2228], ["Li", "6c", 0.4744, 0.5256, 0.5876], ["Ge", "2b", "1/3", "2/3", 0.6628], ["Ge", "6c", 0.0905, 0.9095, 0.2789], ["Ge", "6c", 0.1726, 0.8274, 0.1518], ["Ge", "6c", 0.4205, 0.5795, 0.7916], ["Ge", "12d", 0.0028, 0.2629, 0.5202]], "relaxed_in": "r²SCAN", "starting_structure": "a calculated one from the Materials Project"}, "values": {"filled_shells": {"Rb 4p": {"electrons_per_atom": 6.0, "centre_eV": -12.42, "lower_mark_eV": -12.9, "upper_mark_eV": -11.9}, "Ge 4s": {"electrons_per_atom": 1.5, "centre_eV": -7.84, "lower_mark_eV": -11.2, "upper_mark_eV": -3.1}, "Ge 4p": {"electrons_per_atom": 3.1, "centre_eV": -2.54, "lower_mark_eV": -7.5, "upper_mark_eV": -0.7}}, "shares_within_0.3_eV_of_the_valence_band_top_percent": {"Ge 4p": 87, "Ge 4s": 7, "the rest": 6}, "shares_within_0.3_eV_of_the_conduction_band_bottom_percent": {"Ge 4p": 29, "Ge 4s": 14, "the rest": 57}, "shares_of_the_highest_filled_state_percent": {"Ge 4p": 90, "Ge 4s": 6, "the rest": 4}, "shares_of_the_lowest_empty_state_percent": {"Ge 4p": 25, "Ge 4s": 22, "the rest": 53}}, "ground_state": {"method": "r²SCAN", "program": "our DFT code", "energy_above_hull_meV_per_atom": 34, "magnetic_order": "none"}, "notes_on_the_results": {"notes": ["The highest energy at which Rb 4p holds most of the states is −11.81 eV, and the next band begins 0.35 eV above that.", "The rest of the states lies in shells that aren't named, such as most elements' outer s, or in no orbital, as between the atoms. At the conduction-band bottom it is so large that the named shells are a poor description. Most metals' empty p shells aren't projected on, so their neighbours' counts and shares take in part of that weight.", "The remaining notes are on the crystal's structure and ground state.", "At its size, the gap in r²SCAN is typically 20 to 40% too narrow, by our tests, and can be under half the real one."]}, "run_times": {"this_property": ["Our DFT code, r²SCAN single point with density of states (64 atoms, 48 k-points, 196-point k-mesh for the density of states): 7.3 min on 16 vCPUs (Intel Xeon)."]}}